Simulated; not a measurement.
{"formula": "MgCo2Sn2", "space_group": "Pmmn", "property": "band gap", "method": {"name": "HSE06, without phonons or spin–orbit coupling", "program": "dft", "known_error": "In our tests HSE06 closed several narrow gaps, of up to 0.3 eV, and an optical one of 0.75 eV. A zero can also be false where the real crystal has a lower symmetry."}, "notes": ["The remaining notes are on the crystal's structure and ground state.", "r²SCAN puts the magnetic metals Cr, Fe and Co too low in energy beside many of their compounds, so one that has been made can seem unstable, most of all where that element is among its competing phases. r²SCAN puts grey tin, the reference for Sn, about 0.1 eV per atom too far below white tin, the metal (against the real difference in Mehl et al., arXiv:2010.07168). So a metal's formation energy can be about 0.1 eV too high for each Sn atom, as our fit to measured intermetallics also finds, with a wide scatter. That changes its energy above the hull only where elemental Sn is a competing phase.", "r²SCAN can give a metal moments that are too large, or that the real one lacks, and can choose the wrong order."], "caution": "The crystal's structure or ground state is in some doubt; see the notes after the results.", "values": {"band_gap_eV": 0.0}, "structure": {"origin_choice": 2, "cell": {"a": 4.247, "b": 4.381, "c": 9.273}, "sites": [["Mg", "2a", 0.25, 0.25, 0.1713], ["Co", "2b", 0.25, 0.75, 0.0115], ["Co", "2b", 0.25, 0.75, 0.3357], ["Sn", "2a", 0.25, 0.25, 0.4895], ["Sn", "2a", 0.25, 0.25, 0.835]], "relaxed_in": "r²SCAN", "starting_structure": "a calculated one from the Alexandria database"}, "ground_state": {"method": "r²SCAN", "program": "dft", "energy_above_hull_meV_per_atom": 111, "band_gap_eV": 0.0, "band_gap_with_spin_orbit_eV": 0.0, "magnetic_order": "antiferromagnetic"}, "notes_on_the_results": {"notes": ["The remaining notes are on the crystal's structure and ground state.", "In its magnetic order, a distortion strains the crystal by up to 0.8%, which is averaged out in the structure that is given."]}, "run_times": {"this_property": ["HSE06 single point with band energies (20 atoms, 48 k-points, bands at 11 k-points, spin-polarised): 1.9 min on 32 vCPUs (Intel Xeon).", "HSE06 single point (20 atoms, 48 k-points, spin-polarised): 74 s on 16 vCPUs (AMD EPYC).", "Together these used 81 vCPU-minutes."]}}